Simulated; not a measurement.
{"formula": "CeAlGeO", "space_group": "P4/nmm", "property": "a calculation that gave no result", "of": {"calculation": "magnetocrystalline anisotropy", "settings": {"functional": "r2SCAN", "self-consistent": false}}, "method": {"name": "magnetocrystalline anisotropy, for the crystal as relaxed in r²SCAN", "program": "dft"}, "notes": ["The remaining notes are on the crystal's structure and ground state.", "r²SCAN leaves the 4f electron of trivalent Ce at the Fermi level, which can make an insulator a metal. A partly filled 4f shell has several states in r²SCAN, and a calculation can end in one that is up to 0.1 eV per atom above the lowest.", "r²SCAN can give a metal moments that are too large, or that the real one lacks, and can choose the wrong order."], "caution": "The crystal's structure or ground state is in some doubt; see the notes after the results.", "structure": {"origin_choice": 2, "cell": {"a": 4.067, "c": 9.115}, "sites": [["Ce", "2c", 0.25, 0.25, 0.3692], ["Al", "2a", 0.75, 0.25, 0], ["Ge", "2c", 0.25, 0.25, 0.8271], ["O", "2b", 0.75, 0.25, 0.5]], "relaxed_in": "r²SCAN", "starting_structure": "a calculated one from the Alexandria database"}, "ground_state": {"method": "r²SCAN", "program": "dft", "energy_above_hull_meV_per_atom": 52, "magnetic_order": "ferromagnetic", "kind_of_order_is_decided_in_this_method": false}, "notes_on_the_results": {"notes": ["The anisotropy is not settled, since the spins' response to spin–orbit coupling could not be solved.", "The remaining notes are on the crystal's structure and ground state.", "The magnetic order is undecided, since the lowest states are too close to rank with confidence.", "A distortion to a lower symmetry shifts atoms by up to 0.02 Å, which is averaged out in the structure that is given."]}, "run_times": {"this_calculation": ["r²SCAN single point with force-theorem magnetic anisotropy, stopped by an error (16 atoms, 150 k-points, spin-polarised): 3.1 min on 16 vCPUs (Intel Xeon)."]}}